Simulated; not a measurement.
{"formula": "Sc4GaSbN", "space_group": "Cmcm", "property": "electric field gradients and quadrupole couplings", "method": {"name": "r²SCAN", "program": "dft", "known_error": "In our tests on 74 crystals, none a known magnet or with a U, 83 quadrupole couplings lay typically 10% from the measured ones, but small ones can be far off, and in four salts with nearly degenerate d orbitals Fe's Mössbauer splittings were mostly 1.6 to 3 times too large."}, "notes": ["The gradients are for atoms at rest. Vzz is the tensor's principal value of largest size. A coupling is the size of eQVzz/h, for the isotope's tabulated quadrupole moment Q (Stone, IAEA, INDC(NDS)-0833, 2021). A site's number counts its element's sites in the structure's order.", "Spin–orbit coupling is left out, which can move the gradients at and beside Sb. In our tests it moved some heavy elements' by next to nothing, and Bi's in Bi₂Se₃ by over half.", "The gradients are those of the magnetic state, whose order, uneven filling of the orbitals or slight distortion can give a site a gradient or an asymmetry that the structure's symmetry forbids. Where it makes a site's atoms differ, the largest is given. An NQR line leaves out the hyperfine field of that order, which would split it."], "caution": "Some of these results are doubtful; see the notes after them.", "structure": {"cell": {"a": 6.09, "b": 14.66, "c": 6.098}, "sites": [["Sc", "4c", 0, 0.0871, 0.25], ["Sc", "4c", 0, 0.4046, 0.25], ["Sc", "8d", 0.25, 0.25, 0], ["Ga", "4c", 0, 0.8884, 0.25], ["Sb", "4c", 0, 0.6041, 0.25], ["N", "4c", 0, 0.2463, 0.25]], "relaxed_in": "r²SCAN", "starting_structure": "a calculated one from the Alexandria database"}, "values": {"sites": {"Sc1": {"Vzz_1e21_V_per_m2": -3.73, "asymmetry": 0.41, "isotope": "45Sc", "quadrupole_coupling_size_MHz": 19.8, "highest_NQR_line_MHz": 4.18}, "Sc2": {"Vzz_1e21_V_per_m2": -3.27, "asymmetry": 0.56, "isotope": "45Sc", "quadrupole_coupling_size_MHz": 17.4, "highest_NQR_line_MHz": 3.61}, "Sc3": {"Vzz_1e21_V_per_m2": -8.93, "asymmetry": 0.4, "isotope": "45Sc", "quadrupole_coupling_size_MHz": 47.5, "highest_NQR_line_MHz": 10.0}, "Ga": {"Vzz_1e21_V_per_m2": -1.84, "asymmetry": 0.13, "isotope": "69Ga", "quadrupole_coupling_size_MHz": 7.59, "highest_NQR_line_MHz": 3.81}, "Sb": {"Vzz_1e21_V_per_m2": -5.19, "asymmetry": 0.23, "Vzz_axis": "along b (towards a neighbouring Sc)", "isotope": "121Sb", "quadrupole_coupling_size_MHz": 68.1, "highest_NQR_line_MHz": 20.2}, "N": {"Vzz_1e21_V_per_m2": 2.48, "asymmetry": 0.01, "isotope": "14N", "quadrupole_coupling_size_MHz": 1.23, "highest_NQR_line_MHz": 0.924}}}, "ground_state": {"method": "r²SCAN", "program": "dft", "energy_above_hull_meV_per_atom": 71, "magnetic_order": "ferromagnetic"}, "notes_on_the_results": {"notes": ["By Löwdin's projections, Sb's p orbital along the axis of Vzz holds 1.38 electrons, and the two across it 1.33 each on average. These counts move charge from anions to cations, so they compare only between sites with like neighbours, and to about 0.03 electron. In our tests an imbalance of under 0.2 electron followed the gradient poorly.", "At Sc1, Sc2, Sc3, Ga and N, a coarser mesh of k-points may change the gradient by up to a quarter, or by 0.04 × 10²¹ V/m² where it is small.", "The remaining notes are on the crystal's structure and ground state.", "DFT often gives a metal weak moments that the real one lacks, so this one's may not be real."]}, "run_times": {"this_property": ["r²SCAN single point with electric field gradients, 2 runs (14 atoms, spin-polarised): 56 s (320 k-points) and 1.7 min (864 k-points) on 16 vCPUs (Intel Xeon).", "r²SCAN single point (14 atoms, 320 k-points, spin-polarised): 98 s on 16 vCPUs (Intel Xeon).", "Together these used 68 vCPU-minutes."]}}